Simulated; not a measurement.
{"formula": "YSc2P3", "space_group": "P-3m1", "property": "Bader charges", "method": {"name": "r²SCAN, with Bader's analysis of the density", "program": "our DFT code", "known_error": "In our tests on over 100 crystals, our DFT code's and VASP's mean charges of an element differed by 0.01 e in the median, and by about 0.3 e at most, in perchlorates, where our DFT code's match a calculation with all the electrons."}, "notes": ["Sites are numbered by element in the order of the structure's list, and are given only where an element's atoms differ by 0.05 e or more.", "A Bader charge is not an oxidation state: in a salt it's usually smaller, and in an alloy it also counts how the atoms share the space.", "Our own script averages the atoms' charges, and gives any maximum of the density on a bond between two like atoms of a non-metal or metalloid to those atoms.", "Electrons between the atoms, as in an electride, count as an atom's unless the density has a maximum there."], "structure": {"cell": {"a": 3.851, "c": 9.416}, "sites": [["Y", "1a", 0, 0, 0], ["Sc", "2d", "1/3", "2/3", 0.3396], ["P", "1b", 0, 0, 0.5], ["P", "2d", "1/3", "2/3", 0.8198]], "relaxed_in": "r²SCAN", "starting_structure": "a calculated one from the Open Quantum Materials Database"}, "values": {"mean_charges_e": {"Y": 1.82, "Sc": 1.73, "P": -1.76}, "charges_of_unlike_sites_e": {"P1": -1.72, "P2": -1.78}, "mean_basin_volumes_Å3": {"Y": 14.6, "Sc": 10.7, "P": 28.3}}, "ground_state": {"method": "r²SCAN", "program": "our DFT code", "energy_above_hull_meV_per_atom": 19, "magnetic_order": "none"}, "run_times": {"this_property": ["Our DFT code, r²SCAN single point with Bader charges (6 atoms, 882 k-points): 12 s on 4 vCPUs (AMD EPYC)."]}}